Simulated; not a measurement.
{"formula": "BaRhAsO6", "space_group": "P312", "property": "relaxed structure and formation energy", "method": {"name": "r²SCAN", "program": "dft", "known_error": "On oxides and halides in our tests, it missed measured formation enthalpies by 0.07 eV per atom and volumes by 1% on average. Its competing phases and elements may have used any of our builds. Put on one zero, their energies agreed within 0.13 meV per atom in nine of ten, but about one magnetic run in fifty ended in another state."}, "notes": ["A learned potential took the relaxation's first steps, and DFT finished it. No distortion of lower symmetry was looked for, except any that an order of spins or orbitals brings, so the crystal may be unstable against one.", "The hull is built from a list of measured and predicted phases of these elements, in the same method. Most of those were relaxed by a learned potential and then loosely by DFT, which in a few left the potential's cell as it was.", "In our tests the cohesive energies of 22 transition metals missed by 0.4 eV per atom on average, and a compound carries its elements' errors in proportion.", "The formation energy is relative to bcc Ba, fcc Rh, black As (not its usual form) and O₂ molecules.", "Our list of phases has no other structure of this formula, so none was compared.", "Its gap is called direct or indirect in the zone of the magnetic cell, which is twice as large as the crystal's primitive cell and folds its bands.", "The calculation leaves out spin–orbit coupling, which is strong on Rh, and can change or remove the moments, and with them the order and any gap.", "r²SCAN can choose the wrong magnetic order, or give one to a crystal that really has none."], "caution": "Some of these results are doubtful; see the notes after them.", "values": {"formation_energy_eV_per_atom": -1.618, "energy_above_hull_meV_per_atom": 96, "cohesive_energy_eV_per_atom": 4.66, "band_gap_eV": 0.48, "gap_is_direct": false, "least_direct_gap_eV": 0.63, "density_g_per_cm3": 5.31, "volume_Å3_per_atom": 14.28, "magnetic_order": "antiferromagnetic", "kind_of_order_is_decided_in_this_method": true, "net_moment_μB_per_formula_unit": 0.0, "dimensions_of_bonding": 3, "is_polar": false, "nearest_neighbours_Å": {"As–O": 1.84, "Rh–O": 1.95, "Ba–O": 2.69}, "neighbours": {"Ba": "6 O at 2.69 Å [BaO₆ octahedron, angles 79 to 103°; 6 more O at 3.59 Å]", "Rh": "6 O at 1.95 Å [RhO₆ octahedron, angles 76 to 100°]", "As": "6 O at 1.84 Å [AsO₆ octahedron, angles 82 to 100°]", "O": "1 As at 1.84 Å, 1 Rh at 1.95 Å (As–O–Rh 101°) and 1 Ba at 2.69 Å"}, "lowest_mixture_of_other_formulas": [{"formula": "Ba2As2O7", "space_group": "P-1", "share_of_atoms": 0.611, "formation_energy_eV_per_atom": -2.28, "structure_is_from": "the Materials Project"}, {"formula": "RhO2", "space_group": "P4_2/mnm", "share_of_atoms": 0.333, "formation_energy_eV_per_atom": -0.956, "structure_is_from": "the Materials Project"}, {"formula": "O2", "space_group": "C2/m", "share_of_atoms": 0.056, "formation_energy_eV_per_atom": -0.028, "structure_is_from": "the Materials Project"}], "energy_above_that_mixture_meV_per_atom": 96}, "structure": {"cell": {"a": 5.068, "c": 5.78}, "sites": [["Ba", "1a", 0, 0, 0], ["Rh", "1d", "1/3", "2/3", 0.5], ["As", "1f", "2/3", "1/3", 0.5], ["O", "6l", 0.3978, 0.016, 0.315]], "relaxed_in": "r²SCAN", "before_relaxation": {"source": "a calculated one from the Alexandria database", "space_group": "P312", "cell": {"a": 5.154, "c": 5.836}, "sites": [["Ba", "1a", 0, 0, 0], ["Rh", "1d", "1/3", "2/3", 0.5], ["As", "1f", "2/3", "1/3", 0.5], ["O", "6l", 0.3961, 0.0156, 0.3138]]}}, "notes_on_the_results": {"notes": ["Through its 6 O, Ba shares corners with 6 Rh and 6 As. Through its 6 O, Rh shares edges with 3 As, and corners with 6 Ba. Through its 6 O, As shares edges with 3 Rh, and corners with 6 Ba.", "Without a U, the gap in r²SCAN of a compound with moments on an open d shell can be several times too narrow."]}, "run_times": {"relaxation_and_ground_state": ["The learned potential PET-MAD, first guess at the structure, which DFT may not use (9 atoms): 9 s on 4 vCPUs (AMD EPYC).", "r²SCAN single point, 9 runs: from 7 s (9 atoms, 180 k-points, light settings) to 24 s (9 atoms, 8×8×8 k-mesh, spin-polarised) on 4 vCPUs (AMD EPYC), summing to 2.2 min.", "r²SCAN single point, 4 runs (spin-polarised): from 11 s (18 atoms, 90 k-points, light settings) to 33 s (18 atoms, 224 k-points) on 16 vCPUs (AMD EPYC), summing to 78 s.", "r²SCAN relaxation, 2 runs (spin-polarised): 13 s (9 atoms, 180 k-points, 6 steps) and 19 s (18 atoms, 72 k-points, 5 steps) on 16 vCPUs (AMD EPYC).", "r²SCAN single point with band energies, 3 runs (18 atoms, 224 k-points, spin-polarised): from 33 s (bands at 30 k-points) to 62 s (bands at 175 k-points) on 16 vCPUs (AMD EPYC), summing to 2.3 min.", "Together these used 76 vCPU-minutes."]}}